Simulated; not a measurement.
{"formula": "Tl(NH3)2F", "space_group": "C2/c", "property": "band gap", "method": {"name": "HSE06, without phonons or spin–orbit coupling, but for the values that name the coupling", "program": "dft"}, "notes": ["HSE06's band edges were sought on its k-mesh, at points where the ground state's bands lie at or near their edges, and where its own levels pointed to a narrower gap. So a place that symmetry doesn't fix is usually taken from those bands, and is only rough.", "The change that spin–orbit coupling makes to the gap is from HSE06 made self-consistent with it.", "In our tests on five halides of Tl or Pb, HSE06's gap with the coupling was 0.4 to 1.0 eV narrower than the measured one.", "Coordinates of k are in the reciprocal axes of the conventional cell."], "values": {"band_gap_eV": 4.15, "gap_type": "indirect, but nearly direct", "valence_top_at": "near k = (0.12, 1, −0.18)", "conduction_bottom_at": "zone-boundary point k = (0, 1, 0)", "least_direct_gap_eV": 4.16, "least_direct_gap_at": "zone-boundary point k = (0, 1, 0)", "band_gap_with_spin_orbit_eV": 4.03, "least_direct_gap_with_spin_orbit_eV": 4.04}, "structure": {"cell": {"a": 8.597, "b": 9.502, "c": 5.174, "beta": 100.18}, "sites": [["Tl", "4e", 0, 0.1583, 0.25], ["N", "8f", 0.1856, 0.3666, 0.1913], ["H", "8f", 0.1327, 0.3607, 0.9986], ["H", "8f", 0.1749, 0.4652, 0.2605], ["H", "8f", 0.1973, 0.1595, 0.7895], ["F", "4e", 0, 0.7514, 0.25]], "relaxed_in": "r²SCAN+rVV10", "starting_structure": "a calculated one from the Alexandria database"}, "ground_state": {"method": "r²SCAN+rVV10", "program": "dft", "energy_above_hull_meV_per_atom": 33, "band_gap_eV": 3.51, "band_gap_with_spin_orbit_eV": 3.39, "magnetic_order": "none"}, "notes_on_the_results": {"notes": ["At their nearest, the two edges' k-points lie 0.22 Å⁻¹ apart."], "on_the_method": {"known_error": "In our tests on ten ionic halides to which it gave 4 to 6 eV, HSE06 was 1.1 to 2.6 eV narrower than the measured band gap."}}, "run_times": {"this_property": ["HSE06 single point with band energies, 2 runs (20 atoms, 24 k-points): 6 s (bands at 1 k-point) and 10 s (bands at 3 k-points) on 16 vCPUs (Intel Xeon).", "HSE06+SOC single point with band energies (20 atoms, 24 k-points, bands at 1 k-point): 35 s on 16 vCPUs (Intel Xeon).", "Together these used 14 vCPU-minutes."]}}